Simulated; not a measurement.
{"formula": "CoV3(PO4)4", "space_group": "P1", "property": "effective masses", "method": {"name": "r²SCAN+U without spin–orbit coupling or phonons, as the bare bands' conductivity masses, averaged over each edge's carriers at 300 K", "program": "The DFT code and BoltzTraP2 26.3.1"}, "notes": ["A carrier's mass is the harmonic mean over directions.", "The distance to the next band is the least at one k-point, among the states within 0.1 eV of the edge.", "A density-of-states mass is that of one band with both spins which would hold as many carriers.", "The moments are held in their order, which a real crystal may have lost at 300 K. Another order, even of nearly the same energy, can halve or double a heavy mass.", "Values are capped at 50 mₑ. A heavier mass is only rough, and the interpolation's noise can make it far too light.", "These masses can depend strongly on the U, and with the same U two codes differed by a quarter in one of our tests. Real carriers in such a crystal may hop as small polarons, which are left out.", "Coordinates of k are in the reciprocal axes of the conventional cell.", "The remaining notes are on the crystal's structure and ground state.", "In our tests on oxides, the gap in r²SCAN with a U missed measured ones by 0.5 eV on average, and was about as often too wide as too narrow.", "r²SCAN+U can choose the wrong magnetic order, or give one to a crystal that really has none.", "With a U, an order of the d orbitals can distort a crystal far more than it really does."], "caution": "Some of these results are doubtful; see the notes after them.", "values": {"electron_mass_mₑ": 5.5, "electron_masses_by_direction_mₑ": {"at 3° from a": 3.5, "at 3° from the normal to the ac plane": 3.9, "along c": "over 50"}, "electron_density_of_states_mass_mₑ": 3.4, "effective_density_of_conduction_states_at_300_K_per_cm3": 1.6e+20, "conduction_bottom_at": "zone-boundary point k = (0.5, 0.5, 0.5)", "distance_to_the_next_conduction_band_of_its_spin_eV": 0.32, "distance_to_the_conduction_bottom_of_the_other_spin_eV": 1.05, "hole_mass_mₑ": 7.5, "hole_masses_by_direction_mₑ": {"at 2° from [110]": 3.4, "at 13° from [1−10]": 11, "at 3° from the normal to the ab plane": "over 50"}, "hole_density_of_states_mass_mₑ": 5.6, "effective_density_of_valence_states_at_300_K_per_cm3": 3.3e+20, "valence_top_at": "zone-boundary point k = (0, 0.5, 0.5)", "distance_to_the_next_valence_band_of_its_spin_eV": 0.08, "distance_to_the_valence_top_of_the_other_spin_eV": 1.02}, "structure": {"cell": {"a": 4.807, "b": 5.765, "c": 9.841, "alpha": 89.94, "beta": 89.31, "gamma": 89.82}, "sites": [["Co", "1a", 0, 0, 0], ["V", "1a", 0.0989, 0.5007, 0.5464], ["V", "1a", 0.5018, 0.5018, 0.0581], ["V", "1a", 0.5988, 0.0053, 0.5094], ["P", "1a", 0.1653, 0.9966, 0.6854], ["P", "1a", 0.4842, 0.0015, 0.1899], ["P", "1a", 0.6713, 0.5045, 0.3692], ["P", "1a", 0.9399, 0.5, 0.8768], ["O", "1a", 0.225, 0.005, 0.8339], ["O", "1a", 0.2488, 0.5016, 0.9102], ["O", "1a", 0.3147, 0.2029, 0.6062], ["O", "1a", 0.3151, 0.789, 0.6116], ["O", "1a", 0.3439, 0.2162, 0.1161], ["O", "1a", 0.3437, 0.7895, 0.114], ["O", "1a", 0.3617, 0.5026, 0.3959], ["O", "1a", 0.3977, 0.9968, 0.3382], ["O", "1a", 0.7357, 0.5022, 0.217], ["O", "1a", 0.7786, 0.7022, 0.9485], ["O", "1a", 0.7795, 0.2993, 0.9497], ["O", "1a", 0.7928, 0.0007, 0.1721], ["O", "1a", 0.8181, 0.7112, 0.4416], ["O", "1a", 0.8198, 0.2984, 0.4436], ["O", "1a", 0.8566, 0.995, 0.6561], ["O", "1a", 0.9102, 0.498, 0.7242]], "relaxed_in": "r²SCAN+U (U = 2.3 eV on Co and 1 eV on V)", "starting_structure": "a calculated one from the Materials Project"}, "ground_state": {"method": "r²SCAN+U", "program": "dft", "energy_above_hull_meV_per_atom": 46, "magnetic_order": "ferrimagnetic"}, "notes_on_the_results": {"notes": ["Electrons, whose edge lies at the zone-boundary point k = (0.5, 0.5, 0.5): 3.55 mₑ at 3° from a, 3.94 at 3° from the normal to the ac plane and 120 along c, with a harmonic mean of 5.51. Their density-of-states mass, that of one band with both spins which would hold as many carriers as all their valleys do, is 3.37 mₑ. At the edge's own wavevector, the next band of its spin lies 0.66 eV higher. Among the states within 0.1 eV of the edge, that vertical distance falls to about 0.32 eV. The other spin's edge lies about 1.05 eV higher.", "Holes, whose edge lies at the zone-boundary point k = (0, 0.5, 0.5): 3.35 mₑ at 2° from [110], 11.3 at 13° from [1−10] and 85 at 3° from the normal to the ab plane, with a harmonic mean of 7.52. Their density-of-states mass, that of one band with both spins which would hold as many carriers as all their valleys do, is 5.62 mₑ. At the edge's own wavevector, the next band of its spin lies 0.09 eV lower. Among the states within 0.1 eV of the edge, that vertical distance falls to about 0.08 eV. The other spin's edge lies about 1.02 eV lower.", "The gap of these bands, 0.31 eV, is well under HSE06's, 1.55, but HSE06 can overstate the gaps of such compounds, so either may be the nearer.", "The real crystal may be a metal, without these band edges.", "The remaining notes are on the crystal's structure and ground state.", "The crystal's structure is within 0.1 Å of space group Pm.", "The crystal's relaxation began in space group Pm with 24 atoms in the primitive cell, and didn't keep that symmetry."], "on_the_method": {"known_error": "We have no test on magnets or on bands as narrow as its electrons' and holes', whose masses depend strongly on the functional and the U, and whose real carriers often hop as small polarons."}}, "run_times": {"this_property": ["r²SCAN+U single point with band energies, 4 runs (24 atoms, 160 k-points, spin-polarised): from 79 s (bands at 91 k-points) to 2.5 min (bands at 320 k-points) on 16 vCPUs (AMD EPYC), summing to 8.4 min.", "BoltzTraP2, band interpolation and Boltzmann transport (24 atoms, 5 bands, 341 irreducible k-points): 4 s on 4 vCPUs (AMD EPYC).", "Together these used 2.2 vCPU-hours."]}}